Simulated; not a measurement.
{"formula": "NiPdPt2", "space_group": "R-3m", "property": "band gap", "method": {"name": "HSE06, without phonons or spin–orbit coupling", "program": "dft", "known_error": "In our tests HSE06 closed several narrow gaps, of up to 0.3 eV, and an optical one of 0.75 eV. A zero can also be false where the real crystal has a lower symmetry."}, "notes": ["The remaining notes are on the crystal's structure and ground state.", "r²SCAN can give a metal moments that are too large, or that the real one lacks, and can choose the wrong order."], "values": {"band_gap_eV": 0.0}, "structure": {"cell": {"a": 2.737, "c": 26.43}, "sites": [["Ni", "3a", 0, 0, 0], ["Pd", "3b", 0, 0, 0.5], ["Pt", "6c", 0, 0, 0.2556]], "relaxed_in": "r²SCAN", "starting_structure": "a calculated one from the Alexandria database"}, "ground_state": {"method": "r²SCAN", "program": "dft", "energy_above_hull_meV_per_atom": 0, "band_gap_eV": 0.0, "band_gap_with_spin_orbit_eV": 0.0, "magnetic_order": "ferromagnetic"}, "notes_on_the_results": {"notes": ["Neither spin has a gap at the Fermi level in HSE06."]}, "run_times": {"this_property": ["HSE06 single point with band energies (4 atoms, 256 k-points, bands at 10 k-points, spin-polarised): 30 s on 16 vCPUs (AMD EPYC).", "HSE06 single point (4 atoms, 256 k-points, spin-polarised): 17 s on 16 vCPUs (AMD EPYC).", "Together these used 13 vCPU-minutes."]}}